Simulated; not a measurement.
{"formula": "Eu2MoO4(AsO4)", "space_group": "I-4", "property": "magnetic ground state among collinear orders", "method": {"name": "r²SCAN", "program": "dft", "known_error": "On compounds whose moments are Eu's in our tests, it told rightly whether a magnet has a net moment or is an antiferromagnet in 40 of 65, gave a net moment to 25 of the 51 antiferromagnets, and gave moments to all 6 that have no magnetic order. Its competing phases and elements may have used any of our builds. Put on one zero, their energies agreed within 0.13 meV per atom in nine of ten, but about one magnetic run in fifty ended in another state."}, "notes": ["The moments are spins alone, and a site's is that within a sphere whose radius is about 0.4 of its atom's shortest bond.", "A label such as Eu1 counts that element's sites, in the structure's order.", "The polarisation is averaged over about 0.1 eV.", "r²SCAN can make the volume of a compound of divalent Eu 5% too small. It also binds trivalent Eu too weakly, by about 0.6 eV for each Eu atom beyond its usual error, in our test against measurement.", "r²SCAN can choose the wrong magnetic order in a metal."], "caution": "Some of these results are doubtful; see the notes after them.", "structure": {"cell": {"a": 5.221, "c": 11.571}, "sites": [["Eu", "2a", 0, 0, 0], ["Eu", "2c", 0, 0.5, 0.25], ["Mo", "2b", 0, 0, 0.5], ["As", "2d", 0, 0.5, 0.75], ["O", "8g", 0.139, 0.2546, 0.4197], ["O", "8g", 0.1466, 0.7291, 0.8313]], "relaxed_in": "r²SCAN", "starting_structure": "a guess, made by putting other elements into another crystal's structure, and relaxing or resizing it with learned potentials"}, "values": {"magnetic_order": "ferromagnetic", "kind_of_order_is_decided_in_this_method": false, "net_moment_μB_per_formula_unit": 13.0, "magnetisation_T": 0.96, "site_moments_μB": {"Eu1": 6.36, "Eu2": 6.33}, "spin_polarisation_at_fermi_level_percent": 100, "whole_band_gap_of_the_insulating_spin_eV": 3.64, "list_of_orders": [{"order": "parallel spins", "energy_meV_per_magnetic_atom": 0}, {"order": "spins opposed in half of the Eu1–Eu2 pairs at 3.90 Å, none of the Eu1–Eu1 pairs at 5.22 Å and none of the Eu2–Eu2 pairs at 5.22 Å", "energy_meV_per_magnetic_atom": 1.7}, {"order": "spins opposed in 1/4 of the Eu1–Eu2 pairs at 3.90 Å, half of the Eu1–Eu1 pairs at 5.22 Å and half of the Eu2–Eu2 pairs at 5.22 Å", "energy_meV_per_magnetic_atom": 2.0}, {"order": "spins opposed in all of the Eu1–Eu2 pairs at 3.90 Å, none of the Eu1–Eu1 pairs at 5.22 Å and none of the Eu2–Eu2 pairs at 5.22 Å", "energy_meV_per_magnetic_atom": 2.8}]}, "ground_state": {"method": "r²SCAN", "program": "dft", "energy_above_hull_meV_per_atom": 0}, "notes_on_the_results": {"notes": ["By their coarse meshes of k-points, the list's energies can be several meV off.", "Its Eu has a moment of about 6 μB, which marks it as trivalent, or nearly so. The real trivalent ion has no moment in its ground state, since its orbital moment, which is left out here, cancels its spin. r²SCAN also puts its one empty majority-spin 4f level at or just above the Fermi level, which closes any real gap or makes it far too narrow.", "The magnetic order is undecided, since the lowest states are too close to rank with confidence. One of them has opposed spins and no net moment, and the values are for another.", "This is the lowest state found from 11 collinear starts. The list's distances and energies, per Eu, are from rougher runs with fewer k-points, on the structure relaxed from parallel spins. With the full k-points, and relaxed only where that promised a gain, the best other state lies 1.7 meV per Eu higher. The list leaves out further states, from +2.6 up.", "The ground state's Fermi level lies less than 0.1 eV above a gap of about 0.4 eV, with 1 electron between them for every 12 atoms, and less than 0.1 eV below a gap of about 1.0 eV, with 1 hole between them for every 12 atoms. It is a half-metal, with its gap in the minority spin. r²SCAN puts europium's filled 4f states too high, which often closes a gap, and then makes its magnetic order and spin polarisation unreliable. In that functional the crystal's electrons nearly fill whole bands, so the real one may well be a semiconductor."]}}